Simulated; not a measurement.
{"material": "amorphous SiO₂/largely crystalline HfO₂ with an oxide layer of 50% Tb and 50% Ti", "family": "dipole layers between amorphous silica and largely crystalline hafnia", "design": {"dopant": "Tb", "codopant": "Ti", "share": 50}, "added_cations_1e14_per_cm2": {"Tb": 3.63, "Ti": 3.63}, "method": "Learned potentials made this structure. NEP89 quenched the two films, and PET-MAD relaxed them, and then, with every mass set to 25 u, melted the middle of the stack at 5000 K, held it at 3200 K for 4.5 ps, cooled it to 1400 K in 9 ps and then to 100 K, and relaxed it. r²SCAN in our DFT code at 500 eV (PAW, Γ point, dipole correction) then relaxed it for up to 12 steps, towards 0.12 eV/Å. Atoms tagged 0 stayed where the potentials put them, and those tagged 2 moved as one body. The undoped stacks' and crystalline oxides' values were calculated beforehand in our DFT code, with the same PAW files. A threshold shift is the vacuum step of a blank, which is the same stack with a layer of HfO₂, less this stack's. The learned potential is poor for open 4f shells, so it melted Y in place of Tb, and only the DFT relaxation tells the two apart. There Tb is trivalent, with its 4f electrons held in the core, so their levels are left out of the gap.", "check_against_measurements": "This method missed its check: for six elements, differences between mean shifts were 0.32 V off, where 0.25 was allowed and predicting no change gives 0.44. That supports a large change's direction, and not its size. The other quantities are unchecked. No measured shift was compared for Tb. Measured with Ti alone, in other stacks: about +0.25 V for 1 nm of its oxide (Maeng et al., Applied Physics Letters 96, 082905, 2010).", "limits": "There is no silicon channel, gate metal or fixed charge, and the layer was put at the interface by hand. The potentials have no explicit long-range electrostatics. PET-MAD's energies favour large dipoles more than r²SCAN's do, so it probably exaggerates differences between layers. The slab's free faces can set its gap. The melt's height is fixed by an assumed volume for each oxide, which the added thickness mostly repeats.", "note": "This is one small glass. Its step scatters from glass to glass by 0.6 to 1.2 V, depending on the layer, so only the mean of many is a prediction. A state's shares are as our DFT code divides it among the atoms, and another division would give other shares.", "caution": "Some of these results are doubtful; see the notes after them.", "zero_of_the_shifts": "The blank only adds HfO₂ to HfO₂, which should shift nothing, yet its vacuum step lies 0.26 ± 0.05 V from that of the stack with no layer, for an unknown cause. So the zero of these shifts is unsure by about that much, and those from the blank were mostly more negative than the measured ones. This layer's mean shift is negative from the blank and positive from the stack with no layer, so the calculation doesn't show which way it moves a threshold.", "threshold_shift_of_all_cells_V": {"mean": -0.234, "standard_error": 0.068, "cells": 128, "mean_from_the_stack_with_no_layer": 0.031}, "r2SCAN": {"vacuum_step_hafnia_less_silica_eV": -2.139, "slab_gap_eV": 2.613, "highest_filled_state_shares": {"O": 0.95, "Si": 0.02, "Hf": 0.0, "Ti": 0.0, "Tb": 0.03}, "lowest_empty_state_shares": {"O": 0.26, "Si": 0.0, "Hf": 0.09, "Ti": 0.65, "Tb": 0.0}, "threshold_shift_V": 0.522, "largest_force_left_eV_per_angstrom": 0.914, "dopants": {"Tb": {"effective_coordination_number": 4.54, "oxygen_bond_angstrom": 2.242, "share_of_its_oxygens_on_Si": 0.78, "share_of_its_oxygens_on_Hf": 0.44}, "Ti": {"effective_coordination_number": 4.14, "oxygen_bond_angstrom": 1.845, "share_of_its_oxygens_on_Si": 0.24, "share_of_its_oxygens_on_Hf": 0.76}}, "Si_O_Si_bridges": 40, "oxygens_on_one_Si": 17, "O_O_bonds": 0}, "structure_from_the_learned_potentials": {"cell_angstrom": [10.5, 10.5, 29.0], "elements": "O O O O Si O Si O O O O O Si O O Si Si Si O Si Si O O O Si O Si O O Si O O O Si O O O O O Si Si O O Si O O O O O Si Si O O O O O O Si Si O Si O O O Si Si O O Si O O Si O O Hf Hf O O O O O O O O O Hf Hf O Hf O Hf Hf Hf Hf O O Hf O Hf O O O O O O O O Hf Hf O Hf Hf Hf O O O Hf O O O O O O Hf O Hf O O O O O O Hf Hf O O O Hf O O O O Hf Hf O Ti O Tb Tb O O O O O Ti Tb O O Ti O O O O Ti O Tb", "tags": "1011000011011110101110010000111011011111000100010111010000001110010100101121121211222112121112222122121112122222112222212112111112122121111222121111111111111111111111", "positions_angstrom": [[3.435, 8.436, 10.099], [8.443, 6.073, 7.792], [5.129, 4.228, 11.322], [9.101, 10.335, 11.588], [9.724, 2.888, 8.274], [2.887, 0.908, 7.978], [4.263, 3.494, 6.946], [10.034, 6.24, 5.782], [0.81, 8.913, 10.114], [5.716, 1.482, 14.653], [4.219, 4.968, 6.279], [9.406, 6.424, 10.312], [3.567, 1.82, 9.252], [5.412, 6.554, 10.152], [10.389, 0.982, 14.338], [7.697, 0.242, 5.803], [1.555, 1.525, 11.57], [8.454, 5.959, 6.159], [5.958, 0.074, 12.324], [1.15, 2.025, 14.472], [7.492, 6.6, 14.546], [3.634, 6.554, 8.141], [2.22, 6.694, 5.976], [10.491, 1.916, 11.456], [1.938, 1.7, 6.892], [7.77, 4.581, 5.569], [6.352, 8.117, 6.063], [4.83, 7.526, 5.919], [7.384, 4.746, 9.747], [6.222, 0.624, 10.778], [7.457, 1.694, 10.999], [3.028, 2.708, 6.19], [8.918, 8.864, 8.966], [8.787, 5.444, 9.231], [8.655, 2.882, 7.086], [9.301, 1.688, 9.294], [0.773, 3.573, 14.917], [3.37, 7.464, 15.353], [2.488, 2.342, 10.463], [9.065, 1.253, 10.833], [7.491, 9.409, 8.446], [9.236, 10.458, 5.36], [0.541, 7.594, 7.877], [2.178, 8.952, 10.98], [6.641, 9.567, 5.331], [3.904, 3.24, 8.538], [10.012, 4.357, 8.908], [6.69, 9.938, 9.774], [6.643, 8.289, 7.646], [3.864, 6.849, 9.731], [6.26, 5.295, 10.868], [2.151, 0.035, 11.445], [7.672, 0.173, 7.437], [2.192, 8.185, 12.431], [0.144, 10.117, 7.644], [0.609, 8.67, 5.476], [5.844, 3.1, 6.775], [0.024, 8.908, 8.725], [0.727, 7.261, 6.277], [7.322, 1.73, 5.251], [1.37, 5.005, 14.25], [1.996, 2.17, 13.033], [2.836, 5.944, 10.553], [1.306, 0.767, 5.72], [0.179, 10.134, 6.014], [5.585, 0.047, 13.932], [0.671, 2.4, 7.692], [8.353, 7.666, 13.595], [3.73, 6.478, 6.543], [7.495, 7.1, 5.517], [4.832, 1.195, 10.07], [7.357, 3.101, 6.158], [7.592, 2.44, 19.654], [2.582, 0.687, 19.076], [7.447, 7.105, 23.321], [0.748, 3.77, 19.62], [10.336, 0.666, 17.896], [8.595, 1.855, 23.749], [7.819, 7.097, 16.114], [8.921, 3.606, 21.936], [5.126, 6.145, 17.321], [2.168, 8.891, 20.293], [3.344, 5.351, 23.746], [0.947, 3.602, 21.743], [0.908, 8.854, 23.701], [8.854, 1.974, 18.248], [5.88, 2.515, 16.322], [8.596, 8.853, 23.749], [5.884, 10.452, 19.126], [6.195, 3.607, 21.736], [1.697, 7.299, 16.726], [0.864, 10.294, 19.516], [3.547, 5.08, 18.387], [7.447, 3.605, 23.322], [3.35, 8.858, 23.745], [6.154, 8.856, 23.69], [4.786, 8.857, 22.216], [1.31, 8.836, 15.08], [10.038, 8.856, 22.227], [3.349, 1.856, 23.745], [7.453, 5.677, 19.202], [3.666, 3.605, 21.928], [2.464, 3.292, 18.563], [0.643, 6.103, 15.241], [9.196, 9.662, 15.858], [3.671, 7.106, 21.936], [4.952, 1.077, 17.544], [4.786, 1.857, 22.215], [7.45, 0.104, 23.322], [0.905, 1.857, 23.704], [10.038, 1.856, 22.228], [2.2, 3.604, 23.326], [7.468, 9.032, 16.682], [2.657, 5.426, 16.684], [8.919, 7.108, 21.93], [6.15, 5.356, 23.693], [2.2, 7.105, 23.326], [6.197, 7.104, 21.734], [0.949, 7.108, 21.742], [4.902, 5.556, 20.034], [3.67, 0.108, 21.929], [2.109, 5.36, 19.902], [3.041, 7.191, 18.491], [2.204, 0.105, 23.327], [10.054, 3.633, 17.985], [9.252, 7.017, 19.358], [4.907, 1.662, 20.072], [5.64, 8.978, 17.636], [5.119, 8.776, 20.069], [0.902, 5.36, 23.694], [5.105, 3.568, 18.234], [8.592, 5.358, 23.745], [4.783, 5.355, 22.218], [5.87, 7.236, 18.865], [6.154, 1.858, 23.689], [7.724, 8.093, 18.609], [10.0, 5.305, 20.169], [6.461, 4.018, 19.683], [10.387, 1.876, 20.058], [8.922, 0.105, 21.936], [0.948, 0.104, 21.746], [6.197, 0.104, 21.736], [0.56, 10.384, 16.207], [10.034, 5.358, 22.221], [10.019, 8.757, 20.075], [4.446, 5.748, 15.47], [7.173, 5.75, 12.104], [3.106, 4.373, 11.83], [9.276, 5.998, 12.338], [5.857, 6.478, 14.546], [6.746, 9.668, 14.734], [7.564, 0.245, 18.035], [1.938, 1.312, 15.693], [8.368, 5.221, 14.476], [2.519, 7.23, 20.264], [9.442, 5.049, 16.351], [1.268, 9.108, 17.665], [4.099, 9.908, 14.052], [3.728, 1.924, 18.678], [2.997, 5.098, 14.063], [7.773, 2.936, 16.766], [10.365, 6.662, 17.747], [0.803, 5.041, 12.748], [2.827, 8.633, 14.091], [4.966, 4.035, 15.574], [8.768, 9.819, 13.623]]}, "structure_after_r2SCAN": {"cell_angstrom": [10.5, 10.5, 29.0], "elements": "O O O O Si O Si O O O O O Si O O Si Si Si O Si Si O O O Si O Si O O Si O O O Si O O O O O Si Si O O Si O O O O O Si Si O O O O O O Si Si O Si O O O Si Si O O Si O O Si O O Hf Hf O O O O O O O O O Hf Hf O Hf O Hf Hf Hf Hf O O Hf O Hf O O O O O O O O Hf Hf O Hf Hf Hf O O O Hf O O O O O O Hf O Hf O O O O O O Hf Hf O O O Hf O O O O Hf Hf O Ti O Tb Tb O O O O O Ti Tb O O Ti O O O O Ti O Tb", "tags": "1011000011011110101110010000111011011111000100010111010000001110010100101121121211222112121112222122121112122222112222212112111112122121111222121111111111111111111111", "positions_angstrom": [[3.46, 8.496, 10.064], [8.443, 6.073, 7.792], [5.234, 4.421, 11.356], [9.15, 10.275, 11.414], [9.724, 2.888, 8.274], [2.887, 0.908, 7.978], [4.263, 3.494, 6.946], [10.034, 6.24, 5.782], [0.821, 8.954, 10.09], [5.522, 1.571, 14.365], [4.219, 4.968, 6.279], [9.55, 6.544, 10.228], [3.568, 1.811, 9.22], [5.466, 6.709, 10.114], [10.229, 1.132, 14.17], [7.697, 0.242, 5.803], [1.564, 1.526, 11.533], [8.454, 5.959, 6.159], [5.939, 0.049, 12.236], [1.026, 2.117, 14.356], [7.326, 6.671, 13.942], [3.634, 6.554, 8.141], [2.22, 6.694, 5.976], [10.508, 1.894, 11.363], [1.938, 1.7, 6.892], [7.77, 4.581, 5.569], [6.352, 8.117, 6.063], [4.83, 7.526, 5.919], [7.501, 4.928, 9.954], [6.238, 0.651, 10.717], [7.491, 1.677, 11.046], [3.028, 2.708, 6.19], [8.914, 8.856, 8.951], [8.869, 5.513, 9.237], [8.655, 2.882, 7.086], [9.243, 1.688, 9.243], [0.659, 3.668, 14.754], [3.198, 7.567, 15.191], [2.509, 2.318, 10.427], [9.093, 1.227, 10.765], [7.491, 9.409, 8.446], [9.236, 10.458, 5.36], [0.541, 7.594, 7.877], [2.184, 8.977, 10.925], [6.641, 9.567, 5.331], [3.904, 3.24, 8.538], [10.012, 4.357, 8.908], [6.684, 9.946, 9.754], [6.643, 8.289, 7.646], [3.9, 6.918, 9.699], [6.313, 5.54, 10.936], [2.162, 0.032, 11.465], [7.672, 0.173, 7.437], [2.069, 8.094, 12.304], [0.144, 10.117, 7.644], [0.609, 8.67, 5.476], [5.844, 3.1, 6.775], [0.024, 8.908, 8.725], [0.727, 7.261, 6.277], [7.322, 1.73, 5.251], [1.278, 5.059, 14.077], [1.964, 2.213, 12.976], [2.907, 5.978, 10.52], [1.306, 0.767, 5.72], [0.179, 10.134, 6.014], [5.355, 0.096, 13.772], [0.671, 2.4, 7.692], [8.357, 7.917, 13.399], [3.73, 6.478, 6.543], [7.495, 7.1, 5.517], [4.859, 1.241, 10.038], [7.357, 3.101, 6.158], [7.33, 2.48, 19.33], [2.322, 0.692, 18.761], [7.19, 7.126, 22.999], [0.486, 3.786, 19.281], [10.072, 0.685, 17.627], [8.338, 1.876, 23.427], [7.614, 7.068, 15.68], [8.664, 3.627, 21.614], [4.896, 6.176, 17.029], [1.916, 8.912, 19.999], [3.088, 5.372, 23.424], [0.69, 3.623, 21.421], [0.651, 8.875, 23.379], [8.597, 2.008, 17.933], [5.656, 2.589, 16.051], [8.34, 8.874, 23.427], [5.627, 10.471, 18.76], [5.939, 3.628, 21.414], [1.452, 7.359, 16.471], [0.608, 10.306, 19.22], [3.286, 5.102, 18.053], [7.191, 3.626, 23.0], [3.094, 8.88, 23.423], [5.898, 8.877, 23.368], [4.53, 8.878, 21.894], [1.089, 8.886, 14.847], [9.782, 8.876, 21.905], [3.093, 1.876, 23.423], [7.197, 5.683, 18.925], [3.41, 3.626, 21.606], [2.225, 3.314, 18.27], [0.441, 6.227, 14.882], [8.933, 9.78, 15.599], [3.414, 7.127, 21.614], [4.693, 1.094, 17.199], [4.53, 1.878, 21.893], [7.193, 0.125, 23.0], [0.649, 1.878, 23.382], [9.781, 1.877, 21.906], [1.943, 3.625, 23.004], [7.253, 8.94, 16.359], [2.36, 5.461, 16.393], [8.663, 7.129, 21.608], [5.893, 5.377, 23.371], [1.943, 7.126, 23.004], [5.94, 7.125, 21.412], [0.692, 7.129, 21.42], [4.626, 5.562, 19.724], [3.413, 0.129, 21.607], [1.823, 5.403, 19.54], [2.832, 7.227, 18.184], [1.948, 0.126, 23.005], [9.806, 3.662, 17.665], [9.013, 7.023, 19.072], [4.635, 1.695, 19.741], [5.418, 8.97, 17.343], [4.873, 8.815, 19.768], [0.646, 5.38, 23.372], [4.849, 3.593, 17.891], [8.336, 5.379, 23.423], [4.527, 5.376, 21.896], [5.614, 7.268, 18.598], [5.897, 1.879, 23.367], [7.49, 8.066, 18.284], [9.741, 5.308, 19.856], [6.186, 4.036, 19.364], [10.112, 1.91, 19.749], [8.666, 0.126, 21.614], [0.692, 0.125, 21.424], [5.941, 0.125, 21.414], [0.312, 10.433, 15.949], [9.777, 5.379, 21.899], [9.758, 8.774, 19.763], [4.342, 5.868, 15.178], [7.129, 6.137, 12.198], [3.165, 4.375, 11.771], [9.529, 6.315, 12.27], [5.666, 6.615, 14.191], [6.414, 9.679, 14.602], [7.318, 0.268, 17.737], [1.742, 1.386, 15.608], [8.309, 5.328, 14.043], [2.275, 7.252, 19.94], [9.148, 5.158, 16.014], [1.007, 9.138, 17.41], [3.847, 10.047, 13.811], [3.459, 1.922, 18.336], [2.902, 5.197, 13.897], [7.54, 3.002, 16.452], [10.116, 6.72, 17.446], [0.813, 5.058, 12.535], [2.639, 8.707, 13.934], [4.87, 4.148, 15.263], [8.417, 10.066, 13.412]]}, "notes_on_the_results": {"known_limit": "Where our DFT code holds a lanthanide's 4f shell in the core, it uses pslibrary's PAW files with an added f projector. That projector was set by agreement with VASP, so a repeat in VASP isn't wholly independent. "}, "run_times": ["melt and quench of 2 cells with the learned potential PET-MAD, 64 runs (166 atoms): 2,041 to 7,983 s each on 4 vCPUs (AMD EPYC, Intel Xeon).", "r²SCAN relaxation in our DFT code, 128 runs (166 atoms): 125 to 1,268 s each on 16 vCPUs (AMD EPYC, Intel Xeon).", "HSE06 single point in our DFT code, 4 runs (166 atoms): 578 to 921 s each on 16 vCPUs (AMD EPYC, Intel Xeon)."]}